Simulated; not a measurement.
{"formula": "GeO2", "space_group": "P4_2/mnm", "property": "the elastic constants, and the bulk, shear and Young's moduli", "method": {"name": "small strains, starting from the crystal as relaxed in revPBE", "program": "our DFT code", "run_in": "revPBE", "as_run": ["Our DFT code strained the relaxed crystal, in revPBE."], "by_quantity": ["bulk modulus: revPBE, Hill's mean"], "in_general": "The cell is strained slightly along each independent direction, its atoms are relaxed, and the elastic constants are read from the stresses, in the ground state's own method and magnetic order. The moduli are Hill's means for a dense polycrystal at 0 K. They say how a perfect crystal gives at first, and nothing of when it yields or breaks. Our DFT code, VASP or ABINIT gives the forces and stresses, and our own scripts fit the constants to them. Outside our DFT code they also relax the atoms, and they correct VASP's stress for its cutoff."}, "notes": ["Our DFT code strained the relaxed crystal, in revPBE."], "values": {"bulk_modulus_in_GPa": 187, "shear_modulus_in_GPa": 118, "Young's_modulus_in_GPa": 293}, "structure": {"cell": {"a": 4.523, "c": 2.912}, "sites": [["Ge", "2a", 0, 0, 0], ["O", "4f", 0.3077, 0.3077, 0]], "relaxed_in": "revPBE", "starting_structure": "a measured one from the Crystallography Open Database"}, "notes_on_the_results": {"notes": ["Elastic constants in GPa (atoms relaxed under strains of about 1%, x along a and y in the plane of a and b): C₁₁ = 239, C₁₂ = 121, C₁₃ = 144, C₃₃ = 487, C₄₄ = 124, C₆₆ = 212.", "A polycrystal, by Hill's mean: bulk modulus 187 GPa, shear modulus 118 GPa, Young's modulus 293 GPa, Poisson's ratio 0.24."]}, "run_times": {"this_calculation": ["Our DFT code, revPBE relaxation in a fixed cell for the elastic constants, 4 runs (6 atoms, 300 k-points): from 7 s (3 steps) to 12 s (4 steps) on 4 vCPUs (Intel Xeon), summing to 36 s."]}}